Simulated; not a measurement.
{"formula": "Ca4Cu3Ga", "space_group": "Pmm2", "property": "plasma frequency and Fermi velocity", "method": {"name": "r²SCAN", "program": "The DFT code and BoltzTraP2 26.3.1", "known_error": "In our tests on 28 metals, its plasma frequencies missed the measured ones by 13% in the median and were mostly too high, most of all in the magnets Fe and FeSn, at 1.7 and 2.6 times the measured."}, "notes": ["BoltzTraP2 interpolated the bands from 480 irreducible k-points. The sums over the Fermi surface are at 300 K, without spin–orbit coupling. The plasma frequency is Drude's, unscreened. All electrons are taken to have one mean free path λ, which isn't calculated. Correlations that make electrons heavier are left out."], "values": {"plasma_frequency_eV": 3.79, "rms_fermi_velocity_1e5_m_per_s": 4.64, "resistivity_times_mean_free_path_1e-16_ohm_m2": 17.4, "lowest_plasma_frequency_eV": 2.9, "highest_plasma_frequency_eV": 4.53, "resistivity_times_mean_free_path_along_best_axis_1e-16_ohm_m2": 12.9, "resistivity_times_mean_free_path_along_worst_axis_1e-16_ohm_m2": 28.0}, "structure": {"cell": {"a": 4.229, "b": 4.24, "c": 10.876}, "sites": [["Ca", "1a", 0, 0, 0], ["Ca", "1b", 0, 0.5, 0.2931], ["Ca", "1c", 0.5, 0, 0.5049], ["Ca", "1d", 0.5, 0.5, 0.784], ["Cu", "1a", 0, 0, 0.6997], ["Cu", "1b", 0, 0.5, 0.5886], ["Cu", "1c", 0.5, 0, 0.2036], ["Ga", "1d", 0.5, 0.5, 0.0858]], "relaxed_in": "r²SCAN", "starting_structure": "a calculated one from the Alexandria database"}, "ground_state": {"method": "r²SCAN", "program": "dft", "energy_above_hull_meV_per_atom": 28, "magnetic_order": "none"}, "notes_on_the_results": {"notes": ["The plasma frequency is 4.53 eV along b, 3.78 along a and 2.90 along c, with a root mean square of 3.79. On their own k-mesh, these sums have 0.62 states per eV and atom at the Fermi level.", "The resistivity times λ is 12.9 × 10⁻¹⁶ Ω m² along b, 17.1 along a and 28.0 along c, with a harmonic mean of 17.4."]}, "run_times": {"this_property": ["r²SCAN single point with band energies (8 atoms, 240 k-points, bands at 82 k-points): 41 s on 4 vCPUs (AMD EPYC).", "r²SCAN single point with band energies, 4 runs (8 atoms, 240 k-points): from 16 s (bands at 189 k-points) to 28 s (bands at 320 k-points) on 16 vCPUs (AMD EPYC), summing to 91 s.", "BoltzTraP2, band interpolation and Boltzmann transport, 3 runs (8 atoms, 8 bands): from 5 s (82 irreducible k-points) to 6 s (480 irreducible k-points) on 4 vCPUs (AMD EPYC), summing to 16 s.", "Together these used 28 vCPU-minutes."]}}